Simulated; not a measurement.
{"formula": "Pb2HgO2(SO4)", "space_group": "C2", "property": "spin–orbit splittings at the band edges", "method": {"name": "r²SCAN with spin–orbit coupling", "program": "dft", "known_error": "In our tests on 11 semiconductors with no atom heavier than tellurium, r²SCAN's split-off energies were typically 5% under the measured ones (in Carrier and Wei, arXiv:cond-mat/0403409), while its gaps are usually too narrow, and its spin splittings have had only one test against measurement (Sakano et al., arXiv:1205.3005)."}, "notes": ["The bands, and so the gap, were made self-consistent with spin–orbit coupling, with no atom moved.", "Coordinates of k are in the reciprocal axes of the conventional cell.", "The remaining notes are on the crystal's structure and ground state.", "The gap in r²SCAN is typically 20 to 30% too narrow, by our tests.", "With spin–orbit coupling a gap in r²SCAN is usually too narrow, so it needn't be nearer the real one than the gap without."], "values": {"r²SCAN_gap_without_the_coupling_eV": 3.03, "r²SCAN_gap_with_the_coupling_eV": 2.89, "valence_top_at": "near k = (0.5, 0.49, 0.02)", "conduction_bottom_at": "near k = (0, 0, 0.04)", "valence_spin_splitting_meV": 4, "valence_spin_splitting_coefficient_α_eV_Å": 0.09, "conduction_spin_splitting_meV": 24, "conduction_spin_splitting_coefficient_α_eV_Å": 0.31}, "structure": {"cell": {"a": 12.038, "b": 4.389, "c": 6.669, "beta": 107.47}, "sites": [["Pb", "4c", 0.2389, 0, 0.7659], ["Hg", "2a", 0, 0.9506, 0], ["S", "2b", 0, 0.5065, 0.5], ["O", "4c", 0.0617, 0.3152, 0.6845], ["O", "4c", 0.0857, 0.6968, 0.4384], ["O", "4c", 0.1737, 0.9495, 0.0533]], "relaxed_in": "r²SCAN", "starting_structure": "a calculated one from the Alexandria database"}, "ground_state": {"method": "r²SCAN", "program": "dft", "energy_above_hull_meV_per_atom": 33, "magnetic_order": "none"}, "notes_on_the_results": {"notes": ["Without the coupling, neither edge is a threefold level that lies clear of the other bands, so no split-off energy is given.", "Spins at the valence edge: the band's two branches lie 4.1 meV apart. The edge lies 0.029 Å⁻¹ from the zone-boundary point k = (0.5, 0.5, 0), where time reversal makes them meet, and under 1 meV higher than the band there. Near that point they part by 2αk, with a linear coefficient α of 0.09 eV Å roughly along [1 −3 1], under 0.05 roughly along [1 2 0], and next to nothing at right angles to both. The spins mix Rashba's pattern with Dresselhaus's. Their component along any one axis makes up at most 75% of their squared length, with each direction of k weighted by its splitting squared. The points that are equivalent to it, or nearly, have other axes, and over them all the share is 70%. Rashba's pattern makes up 28% of the spins' squared length, with the same weights.", "Spins at the conduction edge: the band's two branches lie 24 meV apart. The edge lies 0.041 Å⁻¹ from Γ, where time reversal makes them meet, and 5.9 meV lower than the band there. Near Γ they part by 2αk, with a linear coefficient α of 0.31 eV Å roughly along [1 0 3], 0.10 along [0 1 0], and next to nothing at right angles to both. The spins keep mostly to one axis, along [3 0 −2]. Their component along it makes up 91% of their squared length, with each direction of k weighted by its splitting squared. Rashba's pattern makes up 43% of the spins' squared length, with the same weights.", "The remaining notes are on the crystal's structure and ground state.", "The crystal lies 33 meV per atom above another structure of this formula, one from OQMD in space group P-1."]}, "run_times": {"this_property": ["r²SCAN+SOC single point with band energies (10 atoms, 72 k-points, with a search for the band edges over many further k-points): 50 s on 16 vCPUs (Intel Xeon)."]}}